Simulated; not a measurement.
{"formula": "YScO2Se", "space_group": "P2_1/m", "property": "point defect", "of": {"defect": "Y vacancy"}, "method": {"name": "r²SCAN supercell at one k-point, searched from several starting structures in PBEsol, corrected for its size, and set against HSE06's band edges", "program": "VASP 6.6.1, with our DFT code for the band edges and the permittivity, and pydefect 0.10.1 for the correction", "known_error": "This sort of defect wasn't checked systematically, but donors' levels deeper than 0.1 eV were 0.4 eV from measured ones on average, and anion vacancies' 0.6 eV, and localised holes were up to 0.8 eV too deep; formation energies were 0.5 eV off for Schottky and Frenkel pairs, nearly all in halides, and a like calculation of neutral oxygen vacancies was 0.8 eV off."}, "notes": ["Charges from +1 to −3 were calculated, in a supercell of 60 atoms whose images lie 10.1 Å apart. There, at one mean-value k-point, away from Γ, VASP relaxed 35 defect structures with PBEsol, and then, with r²SCAN, the best at each charge that the defect held. A relaxation stops, often at its first step in the second functional, once it is predicted to gain under 4 meV more in the first or 8 meV in the second, and that gain is counted. One that runs out of steps may have up to 50 meV left. The size correction (after Kumagai and Oba) uses a static permittivity of 11 to 21 by axis.", "The remaining notes are on the crystal's structure and ground state.", "The gap in r²SCAN is typically 20 to 30% too narrow, by our tests."], "caution": "Some of these results are doubtful; see the notes after them.", "values": {"host_band_gap_eV": 3.25, "stable_charges": [1, -1, -2, -3], "further_charges_may_be_stable": true, "transition_levels": [{"charges": "+1/-1", "above_valence_band_eV": 0.54, "below_conduction_band_eV": 2.71}, {"charges": "-1/-2", "above_valence_band_eV": null, "below_conduction_band_eV": null}, {"charges": "-2/-3", "above_valence_band_eV": 0.93, "below_conduction_band_eV": 2.31, "kind": "hole localised at the defect"}], "formation_energy_with_fermi_level_at_valence_band_top_eV": {"+1": 4.09, "-1": 5.17, "-2": 5.82, "-3": 6.76}, "formation_energy_with_fermi_level_in_mid_gap_eV": 1.89, "growth_for_these_energies": {"favours_the_defect": "most", "chemical_potentials_from_elements_at_0_K_eV": {"Y": -5.5}, "in_equilibrium_with": ["elemental Se", "solid Y₂Se₃ from the Materials Project"]}, "opposite_growth": {"chemical_potentials_from_elements_at_0_K_eV": {"Y": -1.74}, "in_equilibrium_with": ["solid Y₂Se₃ from the Materials Project", "solid Y₃Se₄ (structure by analogy)"], "adds_to_formation_energy_eV": 3.76}, "unpaired_electrons": {"+1": 0, "-1": 0, "-2": 1, "-3": 0}, "capture_of_a_carrier": {"charge_before": -2, "captures": "electron", "zero_phonon_line_eV": 2.31, "relaxation_energy_eV": 0.7, "mean_phonon_energy_meV": 28, "huang_rhys_factor": 24.8, "classical_barrier_to_nonradiative_capture_eV": 0.94, "emission_peak_if_radiative_eV": 1.62, "emission_width_at_300_K_eV": 0.47}}, "structure": {"cell": {"a": 6.378, "b": 3.935, "c": 7.322, "beta": 110.66}, "sites": [["Y", "2e", 0.1879, 0.25, 0.4343], ["Sc", "2e", 0.1562, 0.25, 0.9269], ["O", "2e", 0.9691, 0.25, 0.1038], ["O", "2e", 0.9861, 0.25, 0.6333], ["Se", "2e", 0.5328, 0.25, 0.2551]], "relaxed_in": "r²SCAN", "starting_structure": "a calculated one from the Alexandria database"}, "ground_state": {"method": "r²SCAN", "program": "our DFT code", "energy_above_hull_meV_per_atom": 5, "magnetic_order": "none"}, "notes_on_the_results": {"notes": ["Aligned by the mean electrostatic potential, HSE06's valence-band top lies 0.29 eV below r²SCAN's, and its conduction-band bottom 0.25 eV above r²SCAN's, whose gap is 2.70 eV with the supercell's settings. Unless it is said below, a deep level stays put while those edges move, so its depth changes by that edge's shift.", "The level (+1/−1) is where those two charges cross, but the charge 0 may be stable between them, since its hole might trap itself in so polar a crystal, and no distortion that would trap it was calculated. The charge of +1 may not be stable at all, since the state at a charge of 0 may lie lower. The level (−1/−2) isn't settled, since if the localised hole comes out too deep, it comes out too near the valence band. The crossing (−1/−3) doesn't depend on that, and lies 0.79 eV above the valence-band top. At the level (−2/−3) the hole is localised on a pair of Se that were 3.87 Å apart. Its energy is taken from the orbital that it empties, in the distorted cell with that orbital filled, since r²SCAN would spread it out, and moves with the valence-band top from r²SCAN to HSE06.", "At a charge of −3, its 4 nearest O (at first 2.23 to 2.33 Å away) move by 0.1 to 0.3 Å outwards. At a charge of −1, its 4 nearest O (at first 2.23 to 2.33 Å away) move by 0.1 to 0.4 Å outwards, and two Se have formed a bond of 2.41 Å. At a charge of +1, one Se atom nearby moves 2.6 Å, into the empty site, and then has 2 Se at 2.38 Å. At a charge of −2 the defect has the localised hole. It is shared by two Se, which close from 3.87 to 3.33 Å and hold 43% and 29% of its orbital.", "These energies put the crystal 5 meV per atom above its competing phases of other formulas, which is within the functional's error, so it is taken as level with them, which narrows the chemical potentials' range or fixes them.", "At a charge of −2 the defect can capture an electron from the conduction-band bottom, which frees 2.31 eV. The atoms then move, by 4.4 amu^½ Å in mass-weighted distance, and give 0.70 eV to phonons, so the emission peaks at 1.62 eV. Of that relaxation, 0.26 eV is the correction for the cell's size, mostly for the ions' polarisation beyond it. The motion and its forces are only those within the cell. By the forces that set off that motion, the phonons' mean energy is 28 meV, and so the Huang–Rhys factor is 25. That makes the band 0.33 eV wide at half its height in the cold, and 0.47 eV at 300 K. The two states' parabolas cross 0.94 eV up, which is the classical barrier to capture without light. Any error in HSE06's gap passes into these energies. Stiff modes rule the phonons' mean energy, so the Huang–Rhys factor is a lower bound. In our tests in GaN, this method's emission peaks were 0.15 to 0.9 eV too low.", "At a charge of +1 at least one starting structure didn't settle, or rearranged the whole cell, and is left out. At a charge of −1 or above, the vacancy's holes can bond the anions around it in many ways. So further starting structures brought those anions together, or moved one towards the empty site. The most promising new structures, if any, were also relaxed in r²SCAN, and count where it finds them clearly lower. A still lower one isn't ruled out.", "These further numbers aren't settled. A state at a charge of 0 isn't counted, since this method can't put a further, loosely held hole on the same footing as the trapped first one. If it is counted, then by r²SCAN's own states, at +1, 0, −1 and −3, without the trapped one, the metastable (0/−1) lies 0.14 eV above the valence-band top.", "These numbers aren't settled, and are only for information. Counted from the valence-band top, the runs put the level (−1/−2) at 0.65 eV.", "O₂ is taken as no richer than at 1000 K and 1 bar, and all else is at 0 K. With the Fermi level less than 0.99 eV below the conduction-band bottom its energy is below zero, so it would form until it had pushed the Fermi level back.", "The size correction reaches 1.7 eV, so the energy at a charge of −3 is less sure. The charge −2 is stable by only 0.14 eV, which is within this method's error, so it may not be stable at all. Only the nearest neighbours are listed, so longer bonds may be left out. HSE06 often makes so wide a gap too narrow, by a few tenths of an eV or, in the widest, by over 2 eV, so levels may lie further from one edge or both than is given, and one just inside the true gap may be missed. The edges' error also passes into the formation energies of charged states, and of those with a shallow or localised carrier."]}, "run_times": {"this_property": ["Our DFT code, r²SCAN single point (10 atoms, 54 k-points): 9 s on 4 vCPUs (AMD EPYC).", "Our DFT code, HSE06 single point with band energies (10 atoms, 54 k-points, bands at 3 k-points): 46 s on 16 vCPUs (AMD EPYC).", "Our DFT code, r²SCAN single point with band energies (10 atoms, 120 k-points, bands at 4 k-points): 12 s on 4 vCPUs (AMD EPYC).", "Our DFT code, r²SCAN DFPT Γ-point phonons, permittivity and Born charges with their ground state (10 atoms, 54 k-points, further k-points of its own for the field's response): 26 s on 16 vCPUs (AMD EPYC).", "pydefect, finite-size charge corrections, 47 runs: 2 to 6 s each on 4 vCPUs, summing to 2.2 min.", "Its runs, timed or not, include those on the perfect crystal, and any on an element, but not those behind its hull of competing phases."]}}